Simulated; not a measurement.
{"formula": "C11H16N2O3", "space_group": "P-1", "property": "band gap", "method": {"name": "HSE06, without phonons or spin–orbit coupling, but for the values that name the coupling", "program": "dft", "known_error": "In our tests on crystals of molecules or rare-gas atoms, HSE06's gap was 2 to 4.6 eV narrower than our G₀W₀'s and 3.8 narrower than one measured band gap, though 0.3 above one edge of absorption."}, "notes": ["Coordinates of k are in the reciprocal axes of the conventional cell."], "values": {"band_gap_eV": 4.84, "gap_type": "indirect, but nearly direct", "valence_top_at": "zone-boundary point k = (0.5, 0, 0)", "conduction_bottom_at": "zone-boundary point k = (0, 0.5, 0)", "least_direct_gap_eV": 4.87, "least_direct_gap_at": "zone-boundary point k = (0, 0.5, 0.5)", "band_gap_with_spin_orbit_eV": 4.84}, "structure": {"cell": {"a": 6.282, "b": 7.769, "c": 11.756, "alpha": 77.42, "beta": 82.14, "gamma": 75.8}, "sites": [["C", "2i", 0.0228, 0.2984, 0.2707], ["C", "2i", 0.1141, 0.0025, 0.1254], ["C", "2i", 0.1355, 0.9759, 0.2561], ["C", "2i", 0.1595, 0.4035, 0.8294], ["C", "2i", 0.2176, 0.1369, 0.2836], ["C", "2i", 0.2211, 0.4626, 0.1064], ["C", "2i", 0.2336, 0.3523, 0.5186], ["C", "2i", 0.2793, 0.0998, 0.4111], ["C", "2i", 0.2782, 0.7909, 0.3016], ["C", "2i", 0.3443, 0.2574, 0.4393], ["C", "2i", 0.421, 0.1635, 0.203], ["H", "2i", 0.0297, 0.0143, 0.6981], ["H", "2i", 0.0116, 0.1345, 0.0914], ["H", "2i", 0.0361, 0.9012, 0.1086], ["H", "2i", 0.0845, 0.3196, 0.5676], ["H", "2i", 0.1432, 0.3169, 0.9145], ["H", "2i", 0.1393, 0.0654, 0.47], ["H", "2i", 0.1741, 0.3252, 0.7611], ["H", "2i", 0.215, 0.6868, 0.2762], ["H", "2i", 0.2758, -0.0129, 0.0752], ["H", "2i", 0.3045, 0.4598, 0.8202], ["H", "2i", 0.286, 0.4652, 0.5375], ["H", "2i", 0.2768, 0.7606, 0.3967], ["H", "2i", 0.417, 0.982, 0.4197], ["H", "2i", 0.4486, 0.7806, 0.2646], ["H", "2i", 0.4936, 0.2927, 0.3915], ["H", "2i", 0.4609, 0.6593, 0.935], ["O", "2i", 0.1444, 0.7015, 0.6639], ["O", "2i", 0.2266, 0.5976, 0.0301], ["O", "2i", 0.4044, 0.9468, 0.7921], ["N", "2i", 0.0352, 0.447, 0.1817], ["N", "2i", 0.4013, 0.3211, 0.1201]], "relaxed_in": "r²SCAN+rVV10", "starting_structure": "a measured one from the Crystallography Open Database"}, "ground_state": {"method": "r²SCAN+rVV10", "program": "dft", "energy_above_hull_meV_per_atom": 146, "band_gap_eV": 3.9, "magnetic_order": "none"}, "notes_on_the_results": {"notes": ["Spin–orbit coupling doesn't change the gap in r²SCAN on this structure, and so is taken not to change HSE06's.", "The remaining notes are on the crystal's structure and ground state.", "Its volume ends 6% smaller than in the measured structure from which it began. The calculation leaves out thermal and zero-point expansion."]}, "run_times": {"this_property": ["HSE06 single point with band energies (64 atoms, 12 k-points, bands at 7 k-points): 31 s on 16 vCPUs (AMD EPYC).", "r²SCAN single point, 2 runs (64 atoms): 9 s (18 k-points) and 21 s (90 k-points) on 16 vCPUs (AMD EPYC).", "r²SCAN single point with band energies, 2 runs (64 atoms, 18 k-points): 19 s (bands at 60 k-points) and 26 s (bands at 82 k-points) on 16 vCPUs (AMD EPYC).", "r²SCAN+SOC single point with band energies (64 atoms, 18 k-points, with a search for the band edges over many further k-points): 27 s on 16 vCPUs (AMD EPYC).", "Together these used 35 vCPU-minutes.", "Of these, the runs added for a study of the band edges with spin–orbit coupling (methods run: r²SCAN, r²SCAN+SOC) used 27 vCPU-minutes.", "A calculation may also rest on runs that weren't added for it."]}}